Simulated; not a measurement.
{"formula": "TlCr5Se8", "space_group": "C2/m", "property": "relaxed structure and ground state", "method": {"name": "BEEF-vdW", "program": "VASP 6.6.1", "in_general": "The crystal is relaxed with density functional theory in VASP, a plane-wave PAW code, using BEEF-vdW, a nonlocal van der Waals functional that was trained on molecules, solids and surfaces, with spin. DFT starts from a learned potential's guess (PET-MAD or PET-OMat) where that lies near the starting structure, and from the starting structure too where the guess goes far. A few collinear magnetic orders are tried wherever a moment survives, and the relaxation keeps the starting symmetry unless such an order lowers it. All this is at 0 K, for perfectly ordered crystals, without zero-point energy, spin–orbit coupling or a Hubbard U. VASP gives the energies, forces and stresses, and our own optimiser moves the atoms and the cell, with the stress corrected for the finite cutoff.", "caveats": ["Spin–orbit coupling, which is left out, may narrow or close this gap. In our tests on 202 insulators with thallium, pooled over methods from PBE and r²SCAN to hybrids and G₀W₀, it took 0.15 eV off the gap in the median, and up to 1.0.", "The ground state's runs didn't search the filling of the open d or f shell, so a state of lower energy, perhaps with a gap, may have been missed."]}, "values": {"volume_Å3_per_atom": 22.51, "density_g_per_cm3": 5.78, "formation_energy_eV_per_atom": -0.578, "band_gap_eV": 0.06, "least_direct_gap_eV": 0.39, "magnetic_order": "ferromagnetic", "net_spin_moment_μB_per_formula_unit": 15.0, "largest_atomic_spin_moment_μB": 2.95}, "structure": {"cell": {"a": 19.168, "b": 3.714, "c": 9.178, "beta": 105.25}, "sites": [["Tl", "2a", 0, 0, 0], ["Cr", "2d", 0, 0.5, 0.5], ["Cr", "4i", 0.1577, 0, 0.4749], ["Cr", "4i", 0.2045, 0, 0.834], ["Se", "4i", 0.0758, 0, 0.6517], ["Se", "4i", 0.2618, 0, 0.3443], ["Se", "4i", 0.3294, 0, 0.011], ["Se", "4i", 0.416, 0, 0.676]], "relaxed_in": "BEEF-vdW", "starting_structure": "a measured one from the Crystallography Open Database", "before_relaxation": {"space_group": "C2/m", "cell": {"a": 18.699, "b": 3.594, "c": 8.942, "beta": 104.7}, "sites": [["Tl", "2a", 0, 0, 0], ["Cr", "2d", 0, 0.5, 0.5], ["Cr", "4i", 0.1571, 0, 0.4819], ["Cr", "4i", 0.2046, 0, 0.8336], ["Se", "4i", 0.0738, 0, 0.6613], ["Se", "4i", 0.2604, 0, 0.3425], ["Se", "4i", 0.3319, 0, 0.007], ["Se", "4i", 0.415, 0, 0.6789]]}}, "measured": ["Measured at an unlisted temperature: a = 18.699 Å, b = 3.594 Å, c = 8.942 Å and β = 104.70° (Klepp and Boller, Journal of Solid State Chemistry 48, 388, 1983; COD 1536714). The relaxed volume is 8.4% larger. In the measured cell, the relaxed fractional coordinates put every atom within 0.11 Å of its measured place."], "notes_on_the_results": {"notes": ["Relaxed TlCr₅Se₈: space group C2/m, 14 atoms in the primitive cell, 22.51 Å³ per atom, 5.78 g/cm³", "Neighbours: Tl has 10 Se (4 at 3.52, 4 at 3.78 and 2 at 3.84 Å) and 2 Tl at 3.71 Å. Cr1 has 6 Se (4 at 2.54 and 2 at 2.56 Å) [CrSe₆ octahedron, angles 86 to 94°]. Cr2 and Cr3 have 6 Se at 2.52 to 2.69 Å [CrSe₆ octahedron, angles 84 to 98°]. Se1 has 4 Cr (3 at 2.54 and 1 at 2.59 Å) and 1 Tl at 3.84 Å. Se2 has 5 Cr (1 at 2.59, 2 at 2.66 and 2 at 2.69 Å). Se3 and Se4 have 3 Cr at 2.52 to 2.56 Å and 2 Tl at 3.52 to 3.78 Å. The shortest Cr–Cr distance is 3.18 Å.", "Formation energy: −0.578 eV per atom, from hcp Tl (space group P6_3/mmc), antiferromagnetic bcc Cr (space group Im-3m) and trigonal Se (space group P3_121).", "Magnetism: undecided, since the lowest states are too close to rank with confidence. One has opposed spins and no net moment, and the results here are for another, which is ferromagnetic, with a net moment of 15.00 μB per formula unit (μ₀M = 0.555 T). The moments within atomic spheres, whose radii are about 0.4 of each atom's shortest bond and so grow with it, are Cr1 2.90, Cr2 2.95, Cr3 2.94, Se1 −0.13, Se2 −0.11, Se3 −0.16, Se4 −0.13 μB.", "This is the lowest state found from 28 collinear starts. On the structure relaxed from parallel spins, rougher runs with fewer k-points give the states these energies in meV per Cr, by the share of pairs that are opposed: parallel, 0; all of Cr2–Cr3 at 3.18 Å, none of Cr3–Cr3 at 3.60 Å, none of Cr1–Cr2 at 3.61 Å, all of Cr2–Cr2 at 3.92 Å, all of Cr1–Cr3 at 4.68 Å and all of Cr2–Cr3 at 4.89 Å, +9.6; none of Cr2–Cr3 at 3.18 Å, none of Cr3–Cr3 at 3.60 Å, none of Cr1–Cr2 at 3.61 Å, all of Cr2–Cr2 at 3.92 Å, none of Cr1–Cr3 at 4.68 Å and none of Cr2–Cr3 at 4.89 Å, +12.3. With each relaxed and with the full k-points, the best other state lies 2.7 meV per Cr higher. The gap depends on the order: in BEEF-vdW and on the same k-points, the other state, with opposed spins and no net moment, has a gap of 0.50 eV. The list leaves out further states, from +15.8 up.", "Band gap (BEEF-vdW): 0.06 eV, indirect, from the zone-boundary point k = (1, 0, −0.5) to a point near k = (0.99, 0.48, −0.49). Both edges belong to the majority spin. The least direct gap within one spin is 0.39 eV, at a point near k = (0, 0.16, 0). Spin–orbit coupling, which is left out, may narrow or close this gap. In our tests on 202 insulators with thallium, pooled over methods from PBE and r²SCAN to hybrids and G₀W₀, it took 0.15 eV off the gap in the median, and up to 1.0. Here k is in the reciprocal axes of the conventional cell."]}, "run_times": {"this_calculation": ["VASP, BEEF-vdW single point, 12 runs (14 atoms): from 73 s (25 k-points, spin-polarised, light settings) to 9.2 min (192 k-points, spin-polarised, light settings) on 16 vCPUs, summing to 55 min.", "VASP, BEEF-vdW single point, 22 runs (spin-polarised, light settings): from 4.0 min (28 atoms, 54 k-points) to 2.3 h (56 atoms, 48 k-points) on 32 vCPUs, summing to 5.8 h.", "The learned potential PET-OMat, finite-difference Hessian to precondition DFT's relaxation, 6 runs: from 9 s (14 atoms) to 21 s (28 atoms) on 4 vCPUs (AMD EPYC), summing to 81 s.", "VASP, BEEF-vdW relaxation, 4 runs (14 atoms, spin-polarised): from 16 min (40 k-points, 4 steps) to 35 min (192 k-points, 3 steps) on 16 vCPUs, summing to 1.7 h.", "VASP, BEEF-vdW relaxation, 2 runs (28 atoms, spin-polarised): 40 min (96 k-points, 3 steps) and 52 min (20 k-points, 5 steps) on 32 vCPUs.", "VASP, BEEF-vdW single point with band energies (14 atoms, 192 k-points, bands at 249 k-points, spin-polarised): 58 min on 16 vCPUs (AMD EPYC).", "Together these used 294 vCPU-hours."]}}